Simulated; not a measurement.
{"formula": "FeNi4Cu2", "space_group": "C2/m", "property": "magnetocrystalline anisotropy and orbital moments", "method": {"name": "r²SCAN with spin–orbit coupling, in the projected form, by second variation, summed by tetrahedra", "program": "dft", "known_error": "On 20 ferromagnetic metals in our tests, given their measured structures and orders, it had the measured easy direction for 16 and the anisotropy constant within a factor of two for 10, but another order can reverse its sign. r²SCAN has no unique form for spins that can tilt. On 60 random magnets with small cells, in the DFT code but with smearing, older PAW data and coarser k-meshes, the spin–orbit part in its multicollinear form, which we trust less, differed from the projected form's by a median of 21%, and had the other sign for 6. In the projected form, second variation came within 10% of self-consistent runs for 56 of the 58 of those that had both."}, "notes": ["The anisotropy field is 2K/M, the magnetic hardness is √(K/μ₀M²), and the bound on the energy product is for a coercivity as large as that field.", "The anisotropy is for 0 K, and includes the dipolar energy. We haven't tested the orbital moments against measurements.", "An element's sites are numbered as they come in the structure.", "The remaining notes are on the crystal's structure and ground state.", "r²SCAN puts the magnetic metals Cr, Fe and Co too low in energy beside many of their compounds, so one that has been made can seem unstable, most of all where that element is among its competing phases.", "r²SCAN can give a metal moments that are too large, or that the real one lacks, and can choose the wrong order."], "structure": {"cell": {"a": 7.935, "b": 3.474, "c": 5.614, "beta": 98.01}, "sites": [["Fe", "2a", 0, 0, 0], ["Ni", "4i", 0.2855, 0, 0.8637], ["Ni", "4i", 0.4309, 0, 0.2852], ["Cu", "4i", 0.1448, 0, 0.4304]], "relaxed_in": "r²SCAN", "starting_structure": "a calculated one from the Alexandria database"}, "values": {"anisotropy_constant_MJ_per_m3": 0.58, "anisotropy_energy_meV_per_magnetic_atom": 0.055, "easy_axis": "[0.19 0 1]", "hard_axis": "b", "direction_is_clear_of_the_k_point_error": true, "anisotropy_field_T": 1.8, "magnetic_hardness_parameter": 1.04, "bound_on_the_energy_product_kJ_per_m3": 133, "spin_magnetisation_T": 0.82, "orbital_moments_μB": {"spins along [0.19 0 1]": {"Fe": 0.056, "Ni1": 0.044, "Ni2": 0.051, "Cu": 0.003}, "spins along [1 0 −0.19]": {"Fe": 0.052, "Ni1": 0.053, "Ni2": 0.049, "Cu": 0.002}}}, "ground_state": {"method": "r²SCAN", "program": "dft", "energy_above_hull_meV_per_atom": 82, "magnetic_order": "ferromagnetic"}, "notes_on_the_results": {"notes": ["Spin–orbit coupling is added to the collinear state by second variation. In r²SCAN the spin moments within atomic spheres are Fe 3.10, Ni1 0.70, Ni2 0.59, Cu 0.04 μB. The magnetic atoms are taken to be those of Fe, Ni1 and Ni2.", "The easiest direction is [0.19 0 1]. Spins along [1 0 −0.19] cost 0.055 meV per magnetic atom more, and along b, the hardest, 0.085. The barrier between the first two is K = 0.58 MJ/m³, to within about 0.03 from the k-points and how they are summed.", "In meV per magnetic atom, the energy along [1 0 −0.19] less that along [0.19 0 1] is made of +0.061 from spin–orbit coupling in second variation with smearing, +0.005 from removing the smearing and −0.011 from the dipolar fields between the atoms (without a sample's shape). Half the change in each element's spin–orbit energy is Fe +0.037, Ni +0.005, Cu +0.018. That splits what two elements cause together equally between them, and would add up to the first part if second order were exact.", "Orbital moments are means over a site's atoms, projected on orthogonalised (Löwdin) atomic orbitals, in second variation, and positive where parallel to the atom's spin.", "The dipolar part is summed over the spin density of the run without spin–orbit coupling. It leaves out each atom's field on itself, taking an atom to be all the points that lie nearest to it. With touching spheres as the atoms, it would be −0.010 meV per magnetic atom, in place of −0.011.", "In its projected form, r²SCAN sees the spin density only along the direction that is being tested, so a tilt of the spins away from that direction has no exchange field.", "The finest k-mesh has 4,608 points. The directions' energies are summed on it by tetrahedra, which have no smearing but converge more slowly with the k-mesh. The density, the spin and orbital moments and the elements' shares have a Gaussian smearing of 0.1 eV. The PAW data and the cutoff, of 561 eV, are the defaults of the DFT code."]}, "run_times": {"this_property": ["r²SCAN single point (7 atoms, 576 k-points, spin-polarised): 44 s on 4 vCPUs (Intel Xeon).", "NumPy and SciPy, dipolar sum over the spin density: 3 s on 4 vCPUs (Intel Xeon).", "r²SCAN single point with force-theorem magnetic anisotropy, continued from the converged state (7 atoms, 576 k-points, 4,608-point k-mesh for the non-self-consistent bands, spin-polarised): 7.1 min on 4 vCPUs (Intel Xeon).", "Together these used 32 vCPU-minutes."]}}